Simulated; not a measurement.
{"formula": "Ag3FeCl2F6", "space_group": "C2/m", "property": "electric field gradients and quadrupole couplings", "method": {"name": "r²SCAN+U (U = 2.5 eV on Fe)", "program": "dft", "known_error": "In our tests on 74 crystals, none a known magnet or with a U, 83 quadrupole couplings lay typically 10% from the measured ones, but small ones can be far off, and in four salts with nearly degenerate d orbitals Fe's Mössbauer splittings were mostly 1.6 to 3 times too large."}, "notes": ["The gradients are for atoms at rest. Vzz is the tensor's principal value of largest size. A coupling is the size of eQVzz/h, for the isotope's tabulated quadrupole moment Q (Stone, IAEA, INDC(NDS)-0833, 2021). A site's number counts its element's sites in the structure's order.", "The gradients are those of the magnetic state, whose order, uneven filling of the orbitals or slight distortion can give a site a gradient or an asymmetry that the structure's symmetry forbids. Where it makes a site's atoms differ, the largest is given. An NQR line leaves out the hyperfine field of that order, which would split it.", "The remaining notes are on the crystal's structure and ground state.", "r²SCAN+U can choose the wrong magnetic order, or give one to a crystal that really has none."], "caution": "Some of these results are doubtful; see the notes after them.", "structure": {"cell": {"a": 11.95, "b": 6.465, "c": 5.017, "beta": 94.7}, "sites": [["Ag", "2a", 0, 0, 0], ["Ag", "4f", 0.25, 0.25, 0.5], ["Fe", "2d", 0, 0.5, 0.5], ["Cl", "4i", 0.1846, 0, 0.8146], ["F", "4i", 0.3678, 0, 0.2668], ["F", "8j", 0.0744, 0.2783, 0.3042]], "relaxed_in": "r²SCAN+U (U = 2.5 eV on Fe)", "starting_structure": "a calculated one from the Alexandria database"}, "values": {"sites": {"Ag1": {"Vzz_1e21_V_per_m2": 3.48, "asymmetry": 0.5}, "Ag2": {"Vzz_1e21_V_per_m2": -8.65, "asymmetry": 0.9}, "Fe": {"Vzz_1e21_V_per_m2": -6.69, "asymmetry": 0.3}, "Cl": {"Vzz_1e21_V_per_m2": -16.5, "asymmetry": 0.67, "Vzz_axis": "at 80° to its shortest bond (to Ag)", "isotope": "35Cl", "quadrupole_coupling_size_MHz": 32.5, "highest_NQR_line_MHz": 17.4}, "F1": {"Vzz_1e21_V_per_m2": 5.15, "asymmetry": 0.23}, "F2": {"Vzz_1e21_V_per_m2": -8.97, "asymmetry": 0.31}}}, "ground_state": {"method": "r²SCAN+U", "program": "dft", "energy_above_hull_meV_per_atom": 57, "magnetic_order": "ferrimagnetic", "kind_of_order_is_decided_in_this_method": false}, "notes_on_the_results": {"notes": ["By Löwdin's projections, Cl's p orbital along the axis of Vzz holds 1.95 electrons, and the two across it 1.72 each on average. These counts move charge from anions to cations, so they compare only between sites with like neighbours, and to about 0.03 electron. In our tests such counts followed large changes of a gradient, but not always those of about 10%.", "At Ag1, Ag2, Fe, F1 and F2, a coarser mesh of k-points may change the gradient by up to a quarter, or by 0.04 × 10²¹ V/m² where it is small.", "Where the asymmetry is near 1, Vzz's sign and axis say little.", "The remaining notes are on the crystal's structure and ground state.", "The magnetic order is undecided, since the runs disagree on how the lowest states rank.", "The electrons with a U may settle in several states, and this is the lowest that a search found in this cell.", "The crystal comes out as a metal with its U, which suits insulators: a U favours moments, and an order of charges or orbitals that would open a gap can be missed."]}, "run_times": {"this_property": ["r²SCAN+U single point with electric field gradients, 2 runs (12 atoms, spin-polarised): 55 s (480 k-points) and 3.0 min (1,125 k-points) on 16 vCPUs (Intel Xeon).", "r²SCAN+U single point (12 atoms, 448 k-points, spin-polarised): 67 s on 16 vCPUs (Intel Xeon).", "Together these used 80 vCPU-minutes."]}}